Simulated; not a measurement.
{"material": "amorphous Si₀.₇Hf₀.₃O₂ on Si", "family": "amorphous insulators on silicon, germanium and other cubic channels", "design": {"channel": "Si", "host": "Si", "guest": "Hf", "share": 0.3, "nitrogen": 0}, "what": "one cell of amorphous Si₀.₇Hf₀.₃O₂", "formula": "Hf11O74Si26", "method": "Quenched from the melt with the learned potential PET-MAD, which also gave the vibrations, and relaxed with its cell in r²SCAN (our DFT code). The gap with vibrations is from one snapshot, so its difference from the gap at rest is noisy. A gap is at Γ. It passes over one filled level for every 20 anions, and up to as many empty ones that are spread over fewer than ten atoms. The optical permittivity is from r²SCAN in VASP.", "check_against_measurements": {"summary": "This method failed its check, against internal photoemission from one group on 12 channels and photoemission from seven groups on silicon. Between channels, a change in the insulator's conduction edge over the channel's valence edge was 0.68 eV off (root mean square), where 0.5 was allowed and predicting no change gives 0.70. A change of insulator was 0.69 eV off for electrons, against 0.64, and 0.87 for holes, against 0.92. Without silica, both were about twice as far off as predicting no change. Against internal photoemission, the conduction edges of insulators other than silica lay 0.5 eV too low on silicon, on average, and 0.5 eV too high on germanium. Barriers for holes were 0.7 eV too high on average, and Al₂O₃'s and HfO₂'s on silicon 0.9 to 2.3 eV too high. Nine of the alloy channels weren't compared, SiGe among them. The channel's gap, which the barrier for electrons subtracts, is unchecked, as are the density, the permittivity and the bonds.", "properties": {}}, "caveats": ["By our own rule, a cell is partly crystallised if its cations' strongest Bragg peak is over half a perfect crystal's. Glassy ones have 0.15 to 0.4 of it, and some lie between.", "The hybrid's gaps of these glasses can miss those of real films by about 2 eV either way. Silica's is 9.9 eV against a measured 8.9 (Afanas'ev and Stesmans, 2000)."], "quench_ps": 13.8, "partly_crystallised": false, "density_g_cm3": 3.914, "optical_permittivity_zz": 2.563, "gap_ev": {"r2scan": 5.406, "hse06": 6.572, "dielectric_dependent_pbe0": 8.76, "dielectric_dependent_pbe0_with_vibrations": 8.235}, "cations": {"Hf": {"anions_around": 5.364, "median_bond_angstrom": 2.063}, "Si": {"anions_around": 4.0, "median_bond_angstrom": 1.621}}, "largest_force_left_ev_angstrom": 0.02, "structure_from_learned_potential": {"lattice_angstrom": [[11.865, 0.0, 0.0], [0.0, 11.865, 0.0], [0.0, 0.0, 11.865]], "sites_fractional": [["O", 0.6173, 0.6452, 0.8195], ["Hf", 0.7014, 0.5343, 0.3818], ["O", 0.898, 0.8904, 0.2801], ["O", 0.3797, 0.8886, 0.056], ["Hf", 0.878, 0.6992, 0.9406], ["O", 0.6672, 0.4372, 0.9064], ["Hf", 0.377, 0.1035, 0.3406], ["O", 0.5494, 0.8498, 0.8407], ["O", 0.1396, 0.8946, 0.3411], ["Si", 0.2104, 0.1859, 0.6751], ["O", 0.8838, 0.2556, 0.3029], ["O", 0.5977, 0.2546, 0.8052], ["O", 0.4727, 0.1676, 0.21], ["Si", 0.2181, 0.2219, 0.0922], ["O", 0.9712, 0.3466, 0.9865], ["O", 0.5774, 0.2709, 0.0346], ["O", 0.4198, 0.0293, 0.8982], ["Si", 0.7941, 0.1988, 0.2175], ["Hf", 0.1702, 0.7374, 0.3155], ["O", 0.3108, 0.2471, 0.7397], ["O", 0.5948, 0.4479, 0.4735], ["Hf", 0.9381, 0.8414, 0.712], ["Si", 0.9112, 0.5614, 0.6951], ["O", 0.7803, 0.7984, 0.824], ["Si", 0.7602, 0.5862, 0.144], ["O", 0.5212, 0.8127, 0.4614], ["O", 0.0311, 0.7113, 0.2344], ["O", 0.2752, 0.3065, 0.182], ["Hf", 0.0534, 0.9332, 0.9678], ["Si", 0.9651, 0.4625, 0.0624], ["O", 0.6935, 0.883, 0.3436], ["O", 0.6775, 0.2691, 0.2253], ["O", 0.1932, 0.2465, 0.5526], ["O", 0.3011, 0.7407, 0.2125], ["O", 0.3007, 0.4665, 0.3433], ["Si", 0.6797, 0.1575, 0.7559], ["O", 0.2342, 0.5038, 0.8243], ["Si", 0.7964, 0.9685, 0.3289], ["O", 0.0686, 0.8322, 0.6142], ["Si", 0.3237, 0.9825, 0.6081], ["O", 0.6574, 0.5475, 0.2224], ["Si", 0.382, 0.8464, 0.1848], ["Si", 0.3231, 0.9938, 0.9879], ["O", 0.9762, 0.5746, 0.9896], ["O", 0.0859, 0.2284, 0.7292], ["O", 0.0304, 0.5586, 0.7626], ["O", 0.8197, 0.6871, 0.2189], ["Si", 0.3586, 0.3626, 0.2735], ["Si", 0.5576, 0.8882, 0.3526], ["O", 0.1609, 0.455, 0.6196], ["O", 0.2038, 0.1113, 0.293], ["O", 0.6174, 0.4683, 0.6912], ["O", 0.5055, 0.8303, 0.2382], ["Si", 0.1788, 0.9871, 0.2475], ["O", 0.6917, 0.6722, 0.4674], ["O", 0.4063, 0.4316, 0.5898], ["O", 0.813, 0.5497, 0.794], ["O", 0.855, 0.1997, 0.0951], ["O", 0.3437, 0.0565, 0.4986], ["O", 0.8581, 0.4896, 0.3808], ["O", 0.2087, 0.6712, 0.6856], ["O", 0.0761, 0.3745, 0.4288], ["O", 0.9949, 0.1161, 0.947], ["Si", 0.1833, 0.7643, 0.5884], ["O", 0.9208, 0.19, 0.5891], ["O", 0.2106, 0.9444, 0.9275], ["Si", 0.551, 0.2691, 0.1702], ["Si", 0.5912, 0.7277, 0.5407], ["Si", 0.9766, 0.2185, 0.0382], ["O", 0.3637, 0.2765, 0.386], ["O", 0.8437, 0.4732, 0.1333], ["O", 0.6443, 0.7914, 0.6494], ["O", 0.0036, 0.7893, 0.8661], ["O", 0.286, 0.1046, 0.0625], ["O", 0.517, 0.0138, 0.3655], ["Hf", 0.0272, 0.3309, 0.582], ["Si", 0.6758, 0.5241, 0.8021], ["Si", 0.5027, 0.9737, 0.8046], ["Si", 0.5302, 0.4909, 0.5856], ["O", 0.7431, 0.6416, 0.0224], ["O", 0.1787, 0.6907, 0.4729], ["O", 0.5078, 0.6266, 0.5815], ["O", 0.3209, 0.9546, 0.2477], ["O", 0.0165, 0.9756, 0.8013], ["O", 0.8027, 0.1735, 0.8131], ["O", 0.4551, 0.3938, 0.9036], ["O", 0.8956, 0.6864, 0.6473], ["O", 0.222, 0.0514, 0.6762], ["O", 0.6194, 0.0419, 0.7915], ["Si", 0.1602, 0.5507, 0.7226], ["Hf", 0.3046, 0.3609, 0.8582], ["Hf", 0.2774, 0.3901, 0.494], ["Si", 0.8212, 0.0926, 0.5687], ["O", 0.2845, 0.8547, 0.5834], ["O", 0.7691, 0.0673, 0.2407], ["O", 0.9141, 0.4476, 0.6193], ["O", 0.1097, 0.9606, 0.132], ["O", 0.4812, 0.3818, 0.2156], ["O", 0.7047, 0.148, 0.6178], ["Si", 0.6484, 0.7738, 0.7854], ["Hf", 0.9675, 0.3975, 0.305], ["O", 0.9252, 0.8163, 0.0654], ["O", 0.0498, 0.4485, 0.1686], ["Hf", 0.9539, 0.1223, 0.7717], ["O", 0.2183, 0.2907, 0.9747], ["Si", 0.9186, 0.78, 0.2016], ["Si", 0.5765, 0.3349, 0.9148], ["O", 0.0839, 0.2072, 0.1226], ["O", 0.4346, 0.9733, 0.6872], ["O", 0.8223, 0.0344, 0.4474], ["O", 0.8656, 0.999, 0.661]]}, "structure_after_r2scan": {"lattice_angstrom": [[11.703, 0.108, 0.053], [0.108, 11.78, -0.296], [0.053, -0.296, 11.943]], "sites_fractional": [["O", 0.6104, 0.6502, 0.814], ["Hf", 0.6998, 0.5267, 0.3704], ["O", 0.9073, 0.8896, 0.2803], ["O", 0.3921, 0.8918, 0.0505], ["Hf", 0.8762, 0.6955, 0.9367], ["O", 0.6579, 0.4488, 0.9067], ["Hf", 0.3784, 0.1038, 0.3406], ["O", 0.5448, 0.8553, 0.8357], ["O", 0.1489, 0.8897, 0.3372], ["Si", 0.2182, 0.1922, 0.6799], ["O", 0.8873, 0.2452, 0.3104], ["O", 0.5978, 0.259, 0.8138], ["O", 0.474, 0.1682, 0.2078], ["Si", 0.2128, 0.2242, 0.0925], ["O", 0.9589, 0.3377, 0.986], ["O", 0.5881, 0.2791, 0.0416], ["O", 0.4152, 0.0355, 0.8942], ["Si", 0.7931, 0.1926, 0.2259], ["Hf", 0.1819, 0.7309, 0.3085], ["O", 0.3165, 0.2562, 0.7481], ["O", 0.5963, 0.445, 0.4673], ["Hf", 0.9359, 0.8384, 0.7114], ["Si", 0.9067, 0.5605, 0.6933], ["O", 0.7782, 0.7994, 0.8225], ["Si", 0.7495, 0.5976, 0.1379], ["O", 0.5237, 0.8129, 0.4572], ["O", 0.0425, 0.7077, 0.2269], ["O", 0.2706, 0.3089, 0.1845], ["Hf", 0.0542, 0.9284, 0.9673], ["Si", 0.9472, 0.4591, 0.0604], ["O", 0.6997, 0.8765, 0.3444], ["O", 0.6775, 0.2707, 0.2369], ["O", 0.2027, 0.2474, 0.5587], ["O", 0.3086, 0.7404, 0.1984], ["O", 0.2948, 0.472, 0.347], ["Si", 0.6829, 0.1599, 0.7628], ["O", 0.2303, 0.5137, 0.83], ["Si", 0.8, 0.9649, 0.331], ["O", 0.0655, 0.8259, 0.6085], ["Si", 0.3277, 0.9821, 0.6045], ["O", 0.6468, 0.5668, 0.2206], ["Si", 0.3898, 0.846, 0.1758], ["Si", 0.3253, 0.9922, 0.9858], ["O", 0.9688, 0.5679, 0.9889], ["O", 0.0897, 0.2333, 0.7341], ["O", 0.024, 0.5663, 0.7656], ["O", 0.8271, 0.6863, 0.2142], ["Si", 0.3555, 0.3649, 0.2763], ["Si", 0.562, 0.8855, 0.3502], ["O", 0.1568, 0.4551, 0.6265], ["O", 0.2012, 0.1109, 0.2989], ["O", 0.6138, 0.4665, 0.6874], ["O", 0.5122, 0.8279, 0.2332], ["Si", 0.1795, 0.9852, 0.2476], ["O", 0.6947, 0.6653, 0.4623], ["O", 0.4045, 0.4369, 0.5865], ["O", 0.8082, 0.5506, 0.7932], ["O", 0.85, 0.1926, 0.1018], ["O", 0.343, 0.0494, 0.4935], ["O", 0.8604, 0.4808, 0.3704], ["O", 0.2076, 0.6711, 0.6821], ["O", 0.0836, 0.3683, 0.4345], ["O", 0.9969, 0.1101, 0.9506], ["Si", 0.1861, 0.7609, 0.5843], ["O", 0.9265, 0.1841, 0.5948], ["O", 0.2141, 0.9349, 0.9277], ["Si", 0.5531, 0.2703, 0.1742], ["Si", 0.5928, 0.7276, 0.5357], ["Si", 0.9705, 0.2147, 0.0422], ["O", 0.3611, 0.2797, 0.3845], ["O", 0.8181, 0.4747, 0.1139], ["O", 0.6461, 0.7924, 0.6459], ["O", 0.0006, 0.7866, 0.8633], ["O", 0.2818, 0.1047, 0.0628], ["O", 0.5222, 0.0145, 0.3627], ["Hf", 0.0304, 0.3244, 0.5857], ["Si", 0.6688, 0.5262, 0.7996], ["Si", 0.503, 0.9799, 0.8003], ["Si", 0.5305, 0.4922, 0.5805], ["O", 0.7352, 0.6597, 0.0218], ["O", 0.1892, 0.6871, 0.4658], ["O", 0.5085, 0.6293, 0.5771], ["O", 0.3252, 0.9564, 0.2414], ["O", 0.0208, 0.9705, 0.8009], ["O", 0.8079, 0.1744, 0.8185], ["O", 0.4475, 0.3945, 0.9253], ["O", 0.8895, 0.6819, 0.643], ["O", 0.2283, 0.0566, 0.6783], ["O", 0.6229, 0.0447, 0.7952], ["Si", 0.1571, 0.5564, 0.7276], ["Hf", 0.2977, 0.3698, 0.8707], ["Hf", 0.2718, 0.3963, 0.495], ["Si", 0.824, 0.09, 0.5739], ["O", 0.2868, 0.8527, 0.5866], ["O", 0.7657, 0.0621, 0.2468], ["O", 0.9125, 0.4424, 0.6187], ["O", 0.1102, 0.9593, 0.1326], ["O", 0.4799, 0.3851, 0.2211], ["O", 0.7064, 0.1497, 0.6252], ["Si", 0.6466, 0.7762, 0.7809], ["Hf", 0.9779, 0.3828, 0.3079], ["O", 0.931, 0.813, 0.0644], ["O", 0.0294, 0.4471, 0.168], ["Hf", 0.9616, 0.1201, 0.7746], ["O", 0.2094, 0.2918, 0.9781], ["Si", 0.9274, 0.7769, 0.1974], ["Si", 0.5752, 0.3419, 0.9251], ["O", 0.0775, 0.2122, 0.1288], ["O", 0.4424, 0.9799, 0.6799], ["O", 0.8247, 0.0322, 0.4507], ["O", 0.8675, 0.9967, 0.6629]]}, "run_times": ["r²SCAN and HSE06 on the channel's crystal in our DFT code (8 atoms): 26 s on 16 vCPUs (Intel Xeon).", "melt, quench and vibrations of the glass with PET-MAD, 6 runs (111 atoms): 2,100 to 2,562 s each on 4 vCPUs (AMD EPYC).", "r²SCAN relaxation of the glass in our DFT code, 6 runs (111 atoms): 136 to 384 s each on 16 vCPUs (AMD EPYC, Intel Xeon).", "levels of the glass in our DFT code, once with HSE06 and twice with dielectric-dependent PBE0, 6 runs (111 atoms): 381 to 595 s each on 16 vCPUs (AMD EPYC, Intel Xeon).", "melt and quench of the insulator on the channel with PET-MAD, 10 runs (224 atoms): 524 to 1,527 s each on 16 vCPUs (AMD EPYC, Intel Xeon).", "r²SCAN relaxation of the stack in our DFT code, 10 runs (224 atoms): 107 to 235 s each on 16 vCPUs (AMD EPYC, Intel Xeon)."]}